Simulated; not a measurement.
{"property": "core-level binding energies and their shifts (XPS)", "surface": "hydroxylated bixbyite Y₂O₃(111), with 3.1 bridging OH per nm²", "species": "Hacac (acetylacetone (enol)), after a reaction on the surface. It is split into C5H7O2 (bonded to the surface's Y) and H (bonded to the surface's O). Within the adsorbate 1 O–H bond opened.", "structure_from": "r²SCAN+rVV10 in our DFT code relaxed it, after a search with a learned potential. That search was for the whole adsorbate and met this product on the way, so other products may lie lower, and the barrier to it wasn't calculated. In that functional it lies at -2.50 eV from the clean slab and the free adsorbate.", "series": ["Core levels of the products of the adsorption of Hacac on hydroxylated crystalline oxides, changing the oxide", "Core levels of the products of the adsorption of Hacac on bixbyite Y₂O₃(111), changing how the surface is ended"], "slab": "The slab was cut from the bulk crystal, with 3 trilayers, of which the lowest is held. Water was split on it, at places that were sought with the learned potential PET-MAD and ranked in r²SCAN+rVV10. Its back has the same ending, which is held too. Here its cell has 20 H, 80 O, 48 Y and 5 C in all, on 1.94 nm², which makes 0.52 of the added species per nm².", "definition": "A binding energy is the energy that takes one electron out of that atom's core shell, with the other electrons relaxed and the nuclei held, as in the main line of an X-ray photoelectron spectrum (XPS). It counts from the clean face's vacuum level, with the substrate's own lines held where they are on the clean face, as spectra are aligned in practice. A measured spectrum counts from the sample's Fermi level, and so lies several eV lower, so it's the distances between the lines here, the substrate's included, that compare with one. A shift is this line less the other, so that a positive one is a higher binding energy. Its initial-state part is the change in the depth of the shell's Kohn–Sham level without a hole, and its final-state part is the rest, which is negative where the hole is better screened. Satellites, multiplets and vibrations are left out.", "method": "Plane-wave PAW DFT in VASP 6.6.1, in r²SCAN, HSE06 and PBEsol, all on that one structure, with a cutoff of 450 eV, real-space projectors, Gaussian smearing of 0.05 eV, the Γ point, and the Coulomb kernel cut off across the vacuum. The PAW files are H, O, Y_sv and C. Each energy is the difference of two self-consistent total energies, with and without the hole (ΔSCF). The hole is spherical and has no spin, and the rest of the core is frozen. The runs have no spin. The electron leaves the slab. Our own classical correction turns the thin slab, with a hole in every cell, into a thick solid with one hole. It treats the hole as a charge in a layered dielectric (after Komsa and Pasquarello, Phys. Rev. Lett. 110, 095505, 2013), whose permittivity is the slab's own answer to a field in r²SCAN. With a hole the bands' fillings are held, with few or no empty bands, so VASP's warnings of too few bands and of their order are expected. The energy is minimised until a step gains under 3 meV, or for at most 16 steps (twice, if those still gain over 30), in PBEsol from the ground state's orbitals, and then in each other functional from the last one's. That aims at the state which grows out of the ground state, though where the hole pulls an empty level down, electrons can drift into it. Charges are Bader's, from critic2, and count the hole's own. They're only a rough guide to a shift, since a hole makes its atom's basin swell, and the border between two atoms of one element moves easily. So a species' gain of Bader electrons overstates what the hole draws from the slab, most of all where its atom is bonded to the surface. A bond here is a distance within about 0.4 Å of the sum of two covalent radii.", "scale": "The calculation gives only differences, so each functional is made to match one measured line of each element, which no shift depends on: O 1s at 539.9 eV in H2O gas (as given by Ozaki et al., 2016); C 1s at 290.84 eV in CH4 gas (as given by Wang and Chong, 2025); Y 3d5/2 at 155.8 eV from the Fermi level in yttrium (as given by the X-Ray Data Booklet), with HSE06 made to match r²SCAN on YCp3 gas instead. ", "known_errors": "Our lab check was on OH, water and small molecules on oxides, half of them on TiO₂. r²SCAN missed 14 measured shifts between two lines of one element in one sample by 0.30 eV on average, or 11% of their mean size (HSE06 by 0.31 eV and PBEsol by 0.29 eV), and by 1.1 at most, and had the right sign in 14 of the 14 of 0.2 eV or more. It missed 4 distances between lines of unlike elements by 0.34 eV on average, or 0.16% (HSE06 by 0.26 eV and PBEsol by 0.53 eV), and by 0.5 at most. That met our own marks. It had no case like this one, with such a species on this sort of substrate, so these values' errors may be larger. A transition metal's own line in a compound is less sure: r²SCAN missed 6 measured shifts of Ti, Cr, Fe and Co between gases by 0.45 eV on average, or 18% (HSE06 by 0.30 eV). The scale of Y is set in a metallic crystal, and carries over to other materials less well. On such scales r²SCAN's binding energies of gases were off from measurements by -0.1 to +0.1 eV for Sn, -1.2 to -0.3 eV for Ti, -1.1 to -0.3 eV for Cr, +0.3 to +0.4 eV for Fe and +0.2 to +0.9 eV for Co (at most 0.3%), and no other element was tested. A distance between such a line and another element's has that error too, and shifts between like compounds should be surer. On the molecules by which we chose the PAW files, r²SCAN's shifts differed on average from those of all-electron PySCF, whose whole core relaxes, by 0.03 eV for O (2%; 8 molecules; 0.05 eV in the final-state part alone), 0.05 eV for C (1%; 10 molecules; 0.03 eV in the final-state part alone) and 0.01 eV for Y (1%; 3 molecules; 0.03 eV in the final-state part alone). In tests on a few insulators and semiconductors, a line moved by 0.03 eV on average and 0.16 at most with the holes twice as far apart, at the same coverage (21 holes, in PBEsol); by 0.03 eV on average and 0.10 at most with a thicker slab (9 holes, in PBEsol); by 0.01 eV on average and 0.08 at most with a finer k-mesh (15 holes, in PBEsol); by 0.03 eV on average and 0.13 at most with a cutoff of 600 eV and exact projectors (9 holes, in r²SCAN). Between our thin slabs of one compound, the distance of the substrate's own lines from each other varies by up to about 0.4 eV (0.7 in SrTiO₃). No shift of a surface species from a free molecule was checked against measurements, and such a one also has the error of the face's vacuum level. The lines are for this coverage, and include the field of the species in the other cells. In three PBEsol tests outside metals, a quarter of the coverage moved a line by 0.14 to 0.37 eV, or 14 to 27% of the species' change to the vacuum level. A line also depends on its structure: bonds 0.02 Å shorter moved one molecule's Hf 4f by 0.22 eV.", "substrate": {"about": "Its own lines are of a hole on one atom near the clean slab's middle, which is only 4 Å under its outermost atoms, moved by their initial-state shifts to the mean of that element's atoms there.", "binding_energy_eV": {"Y 3d5/2": {"r²SCAN": 159.92, "HSE06": 160.01, "PBEsol": 159.85}, "O 1s": {"r²SCAN": 532.89, "HSE06": 532.81, "PBEsol": 533.15}}, "standard_deviation_of_those_atoms'_levels_in_r²SCAN_eV": {"Y": 0.16, "O": 0.09}, "electronic_permittivity_in_the_slab's_middle_in_r²SCAN": 3.9, "change_of_the_vacuum_level_from_the_clean_face's_in_r²SCAN_eV": -0.1}, "lines": [{"line": "O 1s", "atom": "O1", "which_is": "O in C5H7O2, bonded to C, and to 2 Y of the surface", "atoms_like_it_with_itself": 1, "bond_lengths_ang": {"C": [1.27], "surface Y": [2.51, 2.72]}, "height_over_the_clean_face's_outermost_heavy_atom_ang": 0.1, "binding_energy_eV": {"r²SCAN": 535.75, "HSE06": 535.68, "PBEsol": 535.81}, "shifts": [{"from": "the substrate's own line", "eV": {"r²SCAN": 2.86, "HSE06": 2.87, "PBEsol": 2.66}, "initial-state_part_in_r²SCAN_eV": 2.09, "final-state_part_in_r²SCAN_eV": 0.77}, {"from": "free Hacac's O bonded to C", "eV": {"r²SCAN": -1.46, "HSE06": -1.51, "PBEsol": -1.52}, "initial-state_part_in_r²SCAN_eV": -0.13, "final-state_part_in_r²SCAN_eV": -1.33}], "in_r²SCAN": {"bader_charge_without_and_with_the_hole_e": [-1.27, -0.75], "species'_gain_of_bader_electrons_with_the_hole": 0.14, "correction_for_the_hole's_images_already_included_eV": 1.9}}, {"line": "C 1s", "atom": "C2", "which_is": "C in C5H7O2, bonded to O and 2 C", "atoms_like_it_with_itself": 2, "bond_lengths_ang": {"O": [1.27], "C": [1.4, 1.51]}, "height_over_the_clean_face's_outermost_heavy_atom_ang": 1.4, "doubt": "Its energy was slow to settle, probably as electrons drifted into a level that the hole pulls down. So every functional's value may include some or all of that transfer, and a measured line may be split, or lie higher. ", "binding_energy_eV": {"r²SCAN": 291.18, "HSE06": 291.44, "PBEsol": 291.11}, "shifts": [{"from": "free Hacac's C bonded to O and 2 C (the mean of 2 such atoms, at 292.87 eV in r²SCAN)", "eV": {"r²SCAN": -1.69, "HSE06": -1.61, "PBEsol": -1.74}, "initial-state_part_in_r²SCAN_eV": -0.3, "final-state_part_in_r²SCAN_eV": -1.39}], "in_r²SCAN": {"bader_charge_without_and_with_the_hole_e": [0.78, -0.39], "species'_gain_of_bader_electrons_with_the_hole": 0.26, "correction_for_the_hole's_images_already_included_eV": 1.92}}, {"line": "O 1s", "atom": "O3", "which_is": "O in C5H7O2, bonded to C, and to Y of the surface", "atoms_like_it_with_itself": 1, "bond_lengths_ang": {"C": [1.27], "surface Y": [2.39]}, "hydrogen_bonds": ["accepted from O, 1.96 Å from the H"], "height_over_the_clean_face's_outermost_heavy_atom_ang": 0.9, "binding_energy_eV": {"r²SCAN": 535.73, "HSE06": 535.67, "PBEsol": 535.8}, "shifts": [{"from": "the substrate's own line", "eV": {"r²SCAN": 2.84, "HSE06": 2.87, "PBEsol": 2.66}, "initial-state_part_in_r²SCAN_eV": 1.98, "final-state_part_in_r²SCAN_eV": 0.86}, {"from": "free Hacac's O bonded to C", "eV": {"r²SCAN": -1.48, "HSE06": -1.51, "PBEsol": -1.53}, "initial-state_part_in_r²SCAN_eV": -0.24, "final-state_part_in_r²SCAN_eV": -1.24}], "in_r²SCAN": {"bader_charge_without_and_with_the_hole_e": [-1.27, -0.76], "species'_gain_of_bader_electrons_with_the_hole": 0.15, "correction_for_the_hole's_images_already_included_eV": 1.94}}, {"line": "C 1s", "atom": "C4", "which_is": "C in C5H7O2, bonded to 3 H and C", "atoms_like_it_with_itself": 2, "bond_lengths_ang": {"H": [1.09, 1.09, 1.09], "C": [1.51]}, "height_over_the_clean_face's_outermost_heavy_atom_ang": 1.8, "binding_energy_eV": {"r²SCAN": 289.54, "HSE06": 289.59, "PBEsol": 289.48}, "shifts": [{"from": "free Hacac's C bonded to 3 H and C (the mean of 2 such atoms, at 291.05 eV in r²SCAN, which lie from 290.88 to 291.21)", "eV": {"r²SCAN": -1.51, "HSE06": -1.5, "PBEsol": -1.56}, "initial-state_part_in_r²SCAN_eV": -0.3, "final-state_part_in_r²SCAN_eV": -1.21}], "in_r²SCAN": {"bader_charge_without_and_with_the_hole_e": [-0.08, -1.13], "species'_gain_of_bader_electrons_with_the_hole": 0.12, "range_of_the_like_atoms'_initial-state_shifts_from_this_one_eV": [0.0, 0.07], "correction_for_the_hole's_images_already_included_eV": 1.99}}, {"line": "C 1s", "atom": "C5", "which_is": "C in C5H7O2, bonded to H and 2 C", "atoms_like_it_with_itself": 1, "bond_lengths_ang": {"H": [1.08], "C": [1.4, 1.4]}, "height_over_the_clean_face's_outermost_heavy_atom_ang": 2.3, "binding_energy_eV": {"r²SCAN": 288.59, "HSE06": 288.6, "PBEsol": 288.65}, "shifts": [{"from": "free Hacac's C bonded to H and 2 C", "eV": {"r²SCAN": -1.55, "HSE06": -1.56, "PBEsol": -1.59}, "initial-state_part_in_r²SCAN_eV": -0.41, "final-state_part_in_r²SCAN_eV": -1.14}], "in_r²SCAN": {"bader_charge_without_and_with_the_hole_e": [0.02, -1.29], "species'_gain_of_bader_electrons_with_the_hole": 0.14, "correction_for_the_hole's_images_already_included_eV": 2.01}}, {"line": "Y 3d5/2", "atom": "Y6", "which_is": "surface Y bonded to 5 O, and to 2 O of the species", "atoms_like_it_with_itself": 1, "bond_lengths_ang": {"O": [2.17, 2.24, 2.34, 2.34, 2.49], "species O": [2.39, 2.72]}, "height_over_the_clean_face's_outermost_heavy_atom_ang": -1.4, "binding_energy_eV": {"r²SCAN": 160.58, "HSE06": 160.71, "PBEsol": 160.46}, "shifts": [{"from": "the substrate's own line", "eV": {"r²SCAN": 0.66, "HSE06": 0.7, "PBEsol": 0.61}, "initial-state_part_in_r²SCAN_eV": 0.63, "final-state_part_in_r²SCAN_eV": 0.03}], "in_r²SCAN": {"bader_charge_without_and_with_the_hole_e": [2.25, 2.57], "correction_for_the_hole's_images_already_included_eV": 1.69}}, {"line": "O 1s", "atom": "O7", "which_is": "surface O bonded to H and 3 Y", "atoms_like_it_with_itself": 1, "bond_lengths_ang": {"H": [0.96], "Y": [2.34, 2.35, 2.49]}, "height_over_the_clean_face's_outermost_heavy_atom_ang": -0.7, "binding_energy_eV": {"r²SCAN": 535.59, "HSE06": 535.56, "PBEsol": 535.62}, "shifts": [{"from": "the substrate's own line", "eV": {"r²SCAN": 2.7, "HSE06": 2.75, "PBEsol": 2.47}, "initial-state_part_in_r²SCAN_eV": 1.44, "final-state_part_in_r²SCAN_eV": 1.26}], "in_r²SCAN": {"bader_charge_without_and_with_the_hole_e": [-1.41, -0.9], "correction_for_the_hole's_images_already_included_eV": 1.74}}, {"line": "O 1s", "atom": "O8", "which_is": "surface O bonded to H and 2 Y", "atoms_like_it_with_itself": 1, "bond_lengths_ang": {"H": [0.96], "Y": [2.31, 2.34]}, "hydrogen_bonds": ["donated to O, 1.96 Å from the H"], "height_over_the_clean_face's_outermost_heavy_atom_ang": 0.1, "binding_energy_eV": {"r²SCAN": 534.44, "HSE06": 534.37, "PBEsol": 534.51}, "shifts": [{"from": "the substrate's own line", "eV": {"r²SCAN": 1.55, "HSE06": 1.56, "PBEsol": 1.37}, "initial-state_part_in_r²SCAN_eV": 0.44, "final-state_part_in_r²SCAN_eV": 1.11}], "in_r²SCAN": {"bader_charge_without_and_with_the_hole_e": [-1.4, -0.83], "correction_for_the_hole's_images_already_included_eV": 1.79}}, {"line": "Y 3d5/2", "atom": "Y9", "which_is": "surface Y bonded to 5 O, and to O of the species", "atoms_like_it_with_itself": 1, "bond_lengths_ang": {"O": [2.26, 2.26, 2.27, 2.28, 2.33], "species O": [2.51]}, "height_over_the_clean_face's_outermost_heavy_atom_ang": -1.5, "binding_energy_eV": {"r²SCAN": 160.33, "HSE06": 160.44, "PBEsol": 160.22}, "shifts": [{"from": "the substrate's own line", "eV": {"r²SCAN": 0.41, "HSE06": 0.42, "PBEsol": 0.37}, "initial-state_part_in_r²SCAN_eV": 0.44, "final-state_part_in_r²SCAN_eV": -0.03}], "in_r²SCAN": {"bader_charge_without_and_with_the_hole_e": [2.22, 2.52], "correction_for_the_hole's_images_already_included_eV": 1.67}}], "agreement_of_the_functionals": {"shifts_whose_sign_they_agree_on": 11, "shifts_whose_sign_they_disagree_on": 0, "their_mean_span": "0.13 eV, or 7% of the shifts' mean size"}, "clean_face's_top_atoms'_binding_energies_in_r²SCAN_eV": ["O bonded to H and 3 Y, 0.0 Å deep: 535.30", "O bonded to H and 3 Y, 0.1 Å deep: 535.96", "Y bonded to 6 O, 1.6 Å deep: 160.32", "O bonded to 3 Y, 0.6 Å deep: 532.53", "Y bonded to 5 O, 1.2 Å deep: 160.03", "O bonded to 4 Y, 1.8 Å deep: 532.79"], "structure": {"about": "In Å, with z along the outward normal. The atoms with lines are numbered, and the rest of the species and the slab's nearest atoms follow.", "cell_ang": [[14.966, 0.0, 0.0], [-7.483, 12.961, 0.0], [0.0, 0.0, 24.0]], "atoms": ["O1 0.00 0.00 0.00", "C2 -0.17 -0.10 1.26", "O3 2.14 1.66 0.81", "C4 -1.27 -1.02 1.72", "C5 0.58 0.58 2.22", "Y6 1.84 1.28 -1.54", "O7 3.94 0.20 -0.77", "O8 1.75 4.34 0.04", "Y9 -0.43 -1.87 -1.63", "C 1.68 1.41 1.96", "C 2.39 2.06 3.12", "H -2.21 -0.73 1.24", "H -1.40 -1.02 2.80", "H -1.08 -2.04 1.39", "H 0.31 0.43 3.26", "H 2.35 3.15 2.99", "H 1.97 1.79 4.08", "H 3.45 1.78 3.09", "H 1.81 3.59 0.64", "H 4.00 0.30 0.19", "O 0.05 2.45 -1.93", "O 1.58 -0.88 -2.02", "H -4.07 0.48 0.90", "O -2.12 -0.41 -2.01", "O -2.25 -3.00 -0.93", "O -0.41 -1.71 -3.89", "Y 3.60 4.90 -1.21", "O 0.10 -4.05 -2.23", "O 1.76 1.26 -3.87", "O 3.52 2.79 -2.14", "Y 5.50 1.71 -1.64", "Y -0.08 4.72 -1.36", "Y 3.47 -2.00 -1.44", "O -4.17 0.44 -0.05", "O 1.89 5.59 -2.28", "H 1.86 -2.97 0.92", "O 7.06 0.46 -0.71", "O 1.93 -3.14 -0.02", "Y -2.11 1.78 -1.63", "Y -3.95 -1.65 -1.40", "O 3.80 -1.57 -3.63", "O 5.53 -2.78 -0.90"]}, "run_times": ["the ground state of a slab in VASP, in PBEsol and then r²SCAN and then HSE06, with its answer to a field (153 atoms): 6,371 s on 16 vCPUs (Intel Xeon).", "a core hole of a slab in VASP, in PBEsol and then r²SCAN and then HSE06, 9 runs (153 atoms): 2,348 to 5,139 s each on 16 vCPUs (AMD EPYC, Intel Xeon)."]}